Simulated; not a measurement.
{"formula": "Ba3Ag2Au", "space_group": "Cmmm", "property": "orbital make-up of the electronic states", "method": {"name": "r²SCAN, with Löwdin's projections of the states", "program": "our DFT code", "known_error": "In our tests on 61 crystals, our DFT code and VASP agreed within 0.05 eV on a centre and 1 point on a share nine times in ten, but another choice of orbitals often changes a share by 10 to 60% of itself, and typically moves a centre by 0.1 eV, or by 0.3 for an early metal's d and 0.7 for a metal's p."}, "notes": ["Our DFT code projects the states on free atoms' orbitals, made orthogonal by Löwdin's method, and our own script averages over energy, so counts and shares are approximate.", "A shell's centre is the mean energy of the middle 80% of its filled states, over all its element's atoms, and its marks are the means around their 10% and 90% points. Its count includes its share of the bonds, so a formally empty shell has one too.", "Energies are from the Fermi level, and states are counted down to −12 eV, or −17 for Ba 5p. A shell may have gaps between its marks, so its centre is a mean and needn't be a level. Weight in a distant band can pull a mark far out, and the centre too.", "Densities of states are of both spins, and are converged to about 5%, except beside narrow peaks and in dips. Those at the Fermi level are averaged over about 0.1 eV, so beside a steep edge they take in its tail.", "The rest of the states lies in shells that aren't named, such as most elements' outer s, or in no orbital, as between the atoms. Most metals' empty p shells aren't projected on, so their neighbours' counts and shares take in part of that weight.", "The empty d shell of Ba is projected on for the shares, and not for the counts.", "The d shell of Ba is wide enough to take in part of the neighbours' states, so its weight at the Fermi level can be too high.", "These states are calculated without spin–orbit coupling, which would split Au 5d and Ba 5p."], "values": {"filled_shells": {"Ba 5p": {"electrons_per_atom": 6.0, "centre_eV": -14.39, "lower_mark_eV": -14.7, "upper_mark_eV": -14.1}, "Ag 4d": {"electrons_per_atom": 9.9, "centre_eV": -4.93, "lower_mark_eV": -5.1, "upper_mark_eV": -4.7}, "Au 5d": {"electrons_per_atom": 9.8, "centre_eV": -4.51, "lower_mark_eV": -4.8, "upper_mark_eV": -4.3}}, "states_at_the_fermi_level_per_eV_per_atom": 0.92, "mean_states_per_eV_per_atom_in_ranges_from_the_fermi_level": {"−1.5 to 0 eV": 0.34, "−0.3 to 0 eV": 0.75, "0 to 0.3 eV": 0.97, "0 to 1.5 eV": 0.96}, "shares_at_the_fermi_level_percent": {"Ba 5d": 66, "Ag 4d": 1, "Au 5d": 1, "the rest": 32}, "states_at_the_fermi_level_per_eV_per_atom_of_its_element": {"Ba 5d": 1.21, "Ag 4d": 0.036, "Au 5d": 0.061}}, "structure": {"cell": {"a": 5.709, "b": 17.189, "c": 8.11}, "sites": [["Ba", "4k", 0, 0, 0.2535], ["Ba", "8n", 0, 0.3308, 0.2581], ["Ag", "2b", 0.5, 0, 0], ["Ag", "2c", 0.5, 0, 0.5], ["Ag", "4i", 0, 0.1672, 0], ["Au", "4j", 0, 0.1626, 0.5]], "relaxed_in": "r²SCAN", "starting_structure": "a calculated one from the Alexandria database"}, "ground_state": {"method": "r²SCAN", "program": "our DFT code", "energy_above_hull_meV_per_atom": 35, "magnetic_order": "none"}, "notes_on_the_results": {"notes": ["Within 1.5 eV of the Fermi level the density of states, per eV and atom and averaged over about 0.1 eV, is highest (1.61) at +1.30 eV. Within 1.5 eV of the Fermi level it is lowest (0.033) at the lower end of that range."]}, "run_times": {"this_property": ["Our DFT code, r²SCAN single point with density of states, 2 runs (12 atoms, 245 k-points, 1,152-point k-mesh for the density of states): 46 s to 2.2 min each on 16 vCPUs.", "Of these, the runs added for the analysis of the shells (methods run: r²SCAN) used 12 vCPU-minutes.", "Of these, the runs added for the analysis of the Fermi level (methods run: r²SCAN) used 36 vCPU-minutes.", "A calculation may also rest on runs that weren't added for it."]}}